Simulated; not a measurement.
{"film": "Rh", "face": "Rh(111)", "precursor": "[RhCl(PF3)2]2", "co_reactants": ["Si2H6"], "about": "A calculated cycle of thermal atomic layer deposition (ALD), in growth on one face of the film itself, so it says nothing of nucleation on another material. Its values are calculated, and use a measurement only where they say so. The precursor and the process may never have been tried, and volatility wasn't calculated. * marks an adsorbed species, (g) a gas and (s) a solid. Formulas show which atoms are joined, and no multiple bonds.", "caveat": "In rev-vdW-DF2's tests of this slab with Cl, CO and an adatom, a finer k-mesh than the energies' moved an energy of adsorption by up to 0.01 eV (0.6%), a wider cell (where the site was the same) by 0.04 eV (2.1%), and more held layers by 0.06 eV (3.0%), where the percentages are of those energies' mean size. The clean slab has no moment in rev-vdW-DF2, but r²SCAN+rVV10 has a magnetic state that is 3 meV an atom lower, which isn't used.", "series": ["Thermal ALD on Rh(111) with Si2H6, in which the metal's precursor changes", "Thermal ALD on Rh(111) from [RhCl(PF3)2]2, in which the co-reactant changes", "Thermal ALD from [RhCl(PF3)2]2 and Si2H6, in which the film or its face changes"], "conditions": "[RhCl(PF3)2]2 at 10 Pa for 2 s, then Si2H6 at 100 Pa for 10 s, each followed by 5 s in vacuum. Single RhCl(PF3)2 units are in equilibrium with larger molecules, which are taken to land as such units with no barrier.", "method": {"slab": "The slab was cut from the crystal at rev-vdW-DF2's lattice (a = 3.811 Å), and is 6.6 Å thick, with its lowest 50% of atoms held.", "dft": "Plane-wave PAW DFT in our DFT code. Each adsorbed fragment and each step was calculated alone on a slab about 11 to 14 Å wide. Learned potentials proposed poses and paths, and rev-vdW-DF2 gave the structures and the adsorbates' harmonic vibrations. r²SCAN+rVV10, optB88-vdW and RPBE are single points on those. optB88-vdW is close kin to rev-vdW-DF2, so their agreement shows little. RPBE has no dispersion, and can leave a molecule unbound on those structures, which acts as a false barrier to its landing, so its kinetics means little for bulky precursors.", "network": "The steps were listed by rule: the loss of each ligand, the scissions of small fragments, chosen transfers of H and of ligands, and the ways to volatile products. A step outside that list may be faster. A metal complex or silane that any of our cycles doses is taken only in the pose in which it lands, even where a step makes it on the face. Some have a form that is lower by 0.2 to about 2 eV, so such a step can be far too slow.", "rates": "Harmonic transition-state theory, on the adsorbates' own modes less a saddle's lowest, with those under 50 cm⁻¹ raised to that, and ideal gases with their full entropy. There's no tunnelling, and equivalent paths count once. Diffusion and a molecule's landing in its adsorbed state are assumed to have no barrier. An atom joins or leaves a solid, with no barrier, as a bare adatom. On a flat face a lone one usually lies well above the solid, so the last ligand may leave more easily at a real step or island. A metal atom can also do so with one of the face's O, as at a kink, and in a further run with one halogen. Either can give etching, which may or may not be real. Where DFT's layers of a compound film's own elements, or of Al or Zn, gather into islands, atoms also pass straight between those and the solids, which can speed etching as well as growth, though a step's values are a lone adatom's. Other atoms first have to leave theirs.", "simulation": "Our own mean-field rate equations, with 15 sites a nm² and nothing fitted to measurements, ran from the clean face for up to 100 cycles. Residues can go on building up for thousands, so even a growth that isn't marked as still changing may later fall, or stop. By-products never return, one with a metal, Si or B but no C or H leaves no faster than its vapour pressure in that functional allows (where it isn't also a reactant, and the calculated solids and 100 Pa of O2 can make it up; RPBE's is often many powers of ten above the others', and can give false etching), and the face keeps its structure. In a cycle, residues stay on top and block the face, and a solid that their chemical potentials favour is only noted. The precursor was also run by itself, on the steps that all its cycles on this face share, and once more with its metal's carbides, nitrides, oxides and phosphides free to grow and one atomic layer of the film within reach. Any carbon of its own can also become graphite, with no barrier, in a third such run, and in no other. In those three its own O, and its N except on a nitride, are crowded as its other fragments are. No other solid has a surface of its own, so the model can miss the growth of an oxide that ends a real window. The cycles ended sooner only where they repeated exactly, or were very slow to integrate. Any others are marked as still changing if their deposit varied by over 5% plus 0.005 atoms a nm² in the last 30, unless they swing. A swing's mean can depend on the time steps. Si or B that nothing takes up stays adsorbed, so its dose limits itself by assumption. Bare foreign adatoms that are under 1e-20 a site name no solid, unless the face also holds islands of them, or bare carbon chains. A gas whose solids weren't calculated is assumed to have another halide's vapour pressure: RhCl3 takes RhI3's. In rev-vdW-DF2 at 300 °C, 37 pairs of one metal's like chlorides, bromides and iodides, of which at least one was under 100 Pa, differed by a mean 0.8 powers of ten (6% of the free energy of vaporisation), and Mo's and Rh's fluorides by up to 4.", "crowding": "A fragment's binding weakens as in DFT's layers of it, or of one with the same two or more atoms other than H, and steeply beyond the densest, which a small cell can make too sharp for a large ligand. Any other, and NH3, is raised by the layer's spreading pressure times its van der Waals footprint, and if it's volatile by at most its binding. Any attraction in DFT's layers is left out, unless single atoms gather into islands. A gas with a calculated vapour pressure counts as volatile above 1e-4 Pa, a sharp switch that can itself start or stop the growth. Only this cycle's own layers lend their curves, so another cycle on this face may crowd the same fragment differently. A molecule that may lie on top of the layer takes almost no room, so one that evaporates slowly can pile up past a layer. A metal complex's saddle is raised as its reactants are, and any other by the mean of its two sides. There are no hydrogen bonds between unlike species, so NH3 and H2O are hindered too much. In 5678 of our rev-vdW-DF2 calculations of a fragment or a saddle in a layer of another, made after this rule was chosen, the mean rise was 0.52 eV, and 0.80 eV by this rule, whose mean error was 0.50 eV (77% of the rises' mean size). 40% of those layers were of O, CO, Cl or F, and 75% on pure metals. A full layer can jam, since a step's products need their whole size in it, which can give a false lack of growth. Growth can be very sensitive to those sizes: making one residue 7% smaller cut one cycle's a hundredfold, and giving fragments that differ only in H their own sizes, in place of one, moved some onsets by over 200 K, in several functionals alike. The model also assumes that H crowds only H, that bare metal atoms crowd only each other, that a co-reactant's own O, N, halogen, Si, B, Al or Zn species crowd only each other (but for O beside a halide or oxide precursor), and that all the rest crowd each other. In DFT's layers those groups do crowd each other. The assumption stands in for a real layer's defects and for reactions on top of it, so the groups' amounts can add up to more than a real face holds. One further run has a single group."}, "checks_against_measurements": ["This model missed our pass mark against published processes (70% of each outcome right, and temperatures within 50 K, better than guessing their median and 75% in order). So did an earlier version, whose cases guided its changes. It ran at its own doses, on flat faces, and is fitted to no case, but wasn't built blind to any. Growth counted, self-limited or not, at any temperature that the paper tried, unless one foreign solid stayed favoured. The figures are rev-vdW-DF2's. Its new cases are too few for a pass. Of 6 processes that grew the metal, it grew it in 3, but all of those are just old cases with one more dose. In 6 that grew an oxide or a nitride, it grew no metal, but nothing else either. For 7 precursors, its temperatures of decomposition were a mean 219 K from the published ones (42% of the absolute temperature; +162 K with its sign), or 120 K (23%; +40 K) if their carbon can become graphite, against 85 K for guessing their median. Many of the published ones are only upper bounds, and one is disputed. On the old cases, which are no test of the changes, it grew the metal in 19 of the 24 that did (RPBE in 4, and rev-vdW-DF2 in 2 if every adsorbate crowds every other), and wrongly in 3 of the 11 that didn't. It was off by 78 K (16%; +58 K) in 18 lowest reported temperatures of growth, against 47 K for guessing, and by 267 K (50%; +255 K) in 8 of decomposition, or 126 K (24%; +37 K) with graphite, against 86 K. Temperatures outside 50 to 650 °C count as those ends, and without graphite 9 of the 15 precursors didn't decompose below 650 °C. Most of the processes that grew the metal burn the ligands of Ru, Rh or Ir, and none confirms the model's growth from a chloride, or of a silicide or an aluminide.", "Against the tabulated enthalpies of 26 whole reactions of 12 precursors (halides, carbonyls and RuO₄), for each molecule of precursor, the mean absolute error was 1.57 eV (47% of the mean size) in rev-vdW-DF2, 1.59 (47%) in r²SCAN+rVV10, 1.94 (57%) in optB88-vdW and 1.76 (52%) in RPBE. Every one was too far uphill in every method, so the methods' spread doesn't show this error. VASP repeated three of them in all but RPBE, and was a further 0.05 to 0.36 eV uphill (2% to 13% of the error). In rev-vdW-DF2, 93 differences between them of over 0.3 eV (5.1 on average) were 15% off, and 95% had the right sign. So rev-vdW-DF2 missed our pass mark (0.5 eV and 15%). For 3 that burn two precursors' ligands, the mean absolute error was 5.53 eV (8.9% of the mean size) in rev-vdW-DF2, 4.46 (7.1%) in r²SCAN+rVV10, 5.67 (9.1%) in optB88-vdW and 4.88 (7.8%) in RPBE. So rev-vdW-DF2 missed our pass mark (the same).", "Against 15 barriers of small molecules on Ru, Rh, Ir and NiAl, derived from measurements (three are those of functionals that match molecular beams, one of them RPBE), the mean absolute error was 0.41 eV (46% of the mean size) in rev-vdW-DF2, 0.50 (55%) in r²SCAN+rVV10, 0.35 (39%) in optB88-vdW and 0.16 (18%) in RPBE. On average rev-vdW-DF2 put the 7 from the gas 0.56 eV (77%) too low, the 5 splittings on the surface 0.29 eV (31%) too low and the 3 recombinations 0.28 eV (22%) too high. In rev-vdW-DF2, 29 differences between them of over 0.2 eV (0.87 on average) were 58% off, and 86% had the right sign. So rev-vdW-DF2 missed our pass mark (0.2 eV and 25%, with differences under 50% off and 85% right in sign). RPBE met it. Trends between faces are barely tested. No measured case had a halogen, a precursor or a large ligand, or was on Mo or a silicide.", "Against 9 binding energies of H, O and small molecules on Ru, Rh and Ir, derived from measurements, the mean absolute error was 0.33 eV (29% of the mean size) in rev-vdW-DF2, 0.49 (43%) in r²SCAN+rVV10, 0.33 (29%) in optB88-vdW and 0.29 (25%) in RPBE. In rev-vdW-DF2, all of them were too strong. RPBE's error is mostly that of NH₃ and two alkanes, which it binds too weakly or not at all. In rev-vdW-DF2, 7 differences between them of over 0.2 eV (0.61 on average) were 25% off, and 100% had the right sign. So rev-vdW-DF2 missed our pass mark (0.2 eV and 25%, with differences under 50% off and 85% right in sign). Trends between faces are barely tested. No measured case had a halogen, a precursor or a large ligand, or was on Mo or a compound."], "this_network": {"fragments": 51, "steps": {"with a saddle": 40, "with no saddle on their lowest proposed path": 6, "with an estimated top": 7, "dropped, since a fragment of theirs falls apart by itself": 14}, "layers": 9}, "how_steps_are_given": "Each functional's list is the reaction energy and the barrier (electronic, in eV), and log10 of the rate constant per second at 200, 300 and 400 °C. All are for the bare face, and count from reactants that lie apart, so crowding changes them. A rate is the constant times each reactant's coverage, and a landing's is for one site at its dose's pressure. The bonds and the prefactor are rev-vdW-DF2's, and the prefactor goes with the electronic barrier at 300 °C. The lists of fastest steps rank only scissions, chosen transfers and desorption, and not additions or most other reverse steps, which may be faster.", "cycle": {"simulation": "rev-vdW-DF2's at 200 °C", "outcome": "self-limited growth, with solid Rh2Si favoured", "its last cycle's balance for each Rh atom, to two figures, without traces but with side reactions, which an endless supply of gas can make huge": "0.5 [RhCl(PF3)2]2(g) + 0.33 Si2H6(g) → Rh(s) + 2 PF3(g) + 0.34 SiCl2(g) + 0.27 SiH3Cl(g) + 0.51 H2(g)", "doubt": "For its gases to leave at 200 °C, the model's crowding has to weaken their binding: SiCl2's by at least 1.6 eV and SiH3Cl's by at least 2.1 eV. On a real face they may stay, or react in another way.", "route": "One closed route along that cycle's net flows, for one unit of Rh. Others run beside it, so its net reaction needn't be the balance.", "net": {"reaction": "1/2 [RhCl(PF3)2]2(g) + 1/4 Si2H6(g) → Rh(s) + 2 PF3(g) + 1/2 SiCl2(g) + 3/4 H2(g)", "electronic energy, and free energy at 200, 300 and 400 °C with each gas at 1 bar, in eV": {"rev-vdW-DF2": [0.93, -1.1, -1.48, -1.85], "r²SCAN+rVV10": [1.64, -0.39, -0.76, -1.14], "optB88-vdW": [0.97, -1.05, -1.43, -1.8], "RPBE": [0.84, -1.19, -1.56, -1.94]}, "agreement": "The functionals agree on the sign at 300 °C, where they differ by up to 0.80 eV, or 61% of its mean size.", "by_other_methods": {"about": "Enthalpy at 298 K, partly from measurement. The gases and the solid's free atoms are in each method, in Gaussians, with rev-vdW-DF2's vibrations. The atoms condense by their elements' measured enthalpies of sublimation (CRC Handbook, 2000), and a compound forms from its elements in rev-vdW-DF2. It has no spin–orbit coupling, whose lowering of a heavy atom would put deposition further downhill. No rate or simulation uses it. Against the tabulated enthalpies of 12 reductions of gaseous halides and oxides by H₂, the mean absolute error was 0.46 eV (20% of the mean size) in ωB97M-V, 0.55 (23%) in ωB97M(2) and 0.35 (15%) in CCSD(T). So ωB97M-V missed our pass mark (0.5 eV and 15%). On the 26 reactions by which the slabs' methods were checked, the mean absolute error was 0.72 eV (21% of the mean size) in ωB97M-V, 0.85 (25%) in ωB97M(2) and 0.32 (9.4%) in CCSD(T). On the 3 that burn ligands, the mean absolute error was 1.68 eV (2.7% of the mean size) in ωB97M-V, 1.68 (2.7%) in ωB97M(2) and 0.32 (2.1%) in CCSD(T) (on the 1 that gave a value). No scored case had Rh or Ir.", "enthalpy_at_25_°C_eV": {"ωB97M-V": 0.51, "ωB97M(2)": 1.11}}}, "doses": [{"dose": "[RhCl(PF3)2]2", "sum": "1/2 [RhCl(PF3)2]2(g) + 1/2 Si* → Rh(s) + 2 PF3(g) + 1/2 SiCl2(g)", "steps": [{"step": "[RhCl(PF3)2]2(g) → 2 RhCl(PF3)2*", "times": "1/2", "rev-vdW-DF2": [-4.31, 0.0, 3.5, 3.5, 3.4], "r²SCAN+rVV10": [-5.19, 0.0, 3.5, 3.5, 3.4], "optB88-vdW": [-4.4, 0.0, 3.5, 3.5, 3.4], "RPBE": [-1.32, 0.0, 3.5, 2.3, 0.3]}, {"step": "RhCl(PF3)2* → RhCl(PF3)* + PF3*", "rev-vdW-DF2": [-0.41, 0.13, 11.8, 12.0, 12.2], "r²SCAN+rVV10": [-0.51, 0.19, 11.1, 11.5, 11.7], "optB88-vdW": [-0.37, 0.13, 11.8, 12.0, 12.2], "RPBE": [-0.46, 0.08, 12.3, 12.5, 12.6], "bonds_at_the_saddle": "Rh–P 3.09 Å", "log10_prefactor": 13.1}, {"step": "RhCl(PF3)* → RhCl* + PF3*", "rev-vdW-DF2": [0.23, 0.46, 8.0, 8.9, 9.5], "r²SCAN+rVV10": [0.29, 0.5, 7.6, 8.6, 9.2], "optB88-vdW": [0.2, 0.46, 8.0, 8.8, 9.4], "RPBE": [0.17, 0.53, 7.3, 8.3, 9.0], "bonds_at_the_saddle": "Rh–P 3.26 Å", "log10_prefactor": 12.9}, {"step": "PF3* → PF3(g)", "times": "2", "rev-vdW-DF2": [1.81, 1.81, -1.8, 1.4, 3.5], "r²SCAN+rVV10": [2.28, 2.28, -6.7, -2.7, 0.1], "optB88-vdW": [1.81, 1.81, -1.8, 1.4, 3.6], "RPBE": [1.2, 1.2, 4.7, 6.7, 8.1], "log10_prefactor": 17.3}, {"step": "RhCl* → Rh* + Cl*", "rev-vdW-DF2": [-0.02, 0.23, 10.1, 10.5, 10.8], "r²SCAN+rVV10": [-0.03, 0.24, 10.0, 10.4, 10.8], "optB88-vdW": [0.03, 0.26, 9.7, 10.2, 10.6], "RPBE": [0.07, 0.32, 9.2, 9.7, 10.2], "bonds_at_the_saddle": "Rh–Cl 2.86 Å", "log10_prefactor": 12.5}, {"step": "Cl* + Si* → SiCl*", "times": "1/2", "rev-vdW-DF2": [-0.05, 0.69, 5.8, 7.0, 7.9], "r²SCAN+rVV10": [0.01, 0.82, 4.5, 6.0, 7.0], "optB88-vdW": [-0.11, 0.66, 6.2, 7.4, 8.2], "RPBE": [-0.49, 0.57, 7.1, 8.2, 8.9], "bonds_at_the_saddle": "Si–Cl 2.60 Å", "log10_prefactor": 13.1}, {"step": "SiCl* + Cl* → SiCl2*", "times": "1/2", "rev-vdW-DF2": [0.59, 0.7, 5.8, 7.0, 8.0], "r²SCAN+rVV10": [0.7, 0.83, 4.3, 5.8, 6.9], "optB88-vdW": [0.52, 0.63, 6.4, 7.6, 8.4], "RPBE": [0.44, 0.59, 6.9, 8.0, 8.8], "bonds_at_the_saddle": "Si–Cl 2.60 Å", "log10_prefactor": 13.2}, {"step": "SiCl2* → SiCl2(g)", "times": "1/2", "rev-vdW-DF2": [3.41, 3.41, -18.5, -12.4, -8.1], "r²SCAN+rVV10": [4.01, 4.01, -24.8, -17.6, -12.5], "optB88-vdW": [3.34, 3.34, -17.8, -11.8, -7.6], "RPBE": [2.53, 2.53, -9.1, -4.6, -1.5], "log10_prefactor": 17.6}, {"step": "Rh* → Rh(s)", "reaction_energy_eV": {"rev-vdW-DF2": -1.55, "r²SCAN+rVV10": -1.62, "optB88-vdW": -1.47, "RPBE": -1.36}}]}, {"dose": "Si2H6", "sum": "1/4 Si2H6(g) → 3/4 H2(g) + 1/2 Si*", "steps": [{"step": "Si2H6(g) → 2 SiH* + 4 H*", "times": "1/4", "note": "No minimum was found for Si2H6*, whose pieces stand for it.", "rev-vdW-DF2": [-5.88, 0.0, 5.0, 5.0, 4.9], "r²SCAN+rVV10": [-6.68, 0.0, 5.0, 5.0, 4.9], "optB88-vdW": [-5.43, 0.0, 5.0, 5.0, 4.9], "RPBE": [-4.41, 0.0, 5.0, 5.0, 4.9]}, {"step": "SiH* → Si* + H*", "times": "1/2", "rev-vdW-DF2": [-0.16, 0.56, 7.4, 8.4, 9.1], "r²SCAN+rVV10": [-0.17, 0.59, 7.1, 8.2, 8.9], "optB88-vdW": [-0.1, 0.58, 7.2, 8.2, 9.0], "RPBE": [-0.03, 0.62, 6.8, 7.9, 8.7], "bonds_at_the_saddle": "Si–H 1.55 Å", "log10_prefactor": 13.3}, {"step": "2 H* → H2*, with no saddle by assumption", "times": "3/4", "note": "Many starts of H2* fell apart as they relaxed on the learned potential PET-MAD, so the simulation lets it split and rejoin with no saddle, beside any path that has one. DFT didn't test that.", "reaction_energy_eV": {"rev-vdW-DF2": 0.57, "r²SCAN+rVV10": 0.62, "optB88-vdW": 0.53, "RPBE": 0.53}}, {"step": "H2* → H2(g)", "times": "3/4", "rev-vdW-DF2": [0.47, 0.47, 9.4, 10.2, 10.7], "r²SCAN+rVV10": [0.65, 0.65, 7.4, 8.6, 9.3], "optB88-vdW": [0.39, 0.39, 10.3, 10.9, 11.3], "RPBE": [0.22, 0.22, 12.0, 12.3, 12.6], "log10_prefactor": 14.3}]}]}, "competing_reactions": {"fastest_steps_of_each_reactant_and_ligand": {"RhCl(PF3)2*": [{"step": "RhCl(PF3)2* → Rh(PF3)2* + Cl*", "rev-vdW-DF2": [-0.06, 0.07, 12.2, 12.3, 12.4], "r²SCAN+rVV10": [0.01, 0.2, 10.8, 11.2, 11.5], "optB88-vdW": [-0.04, 0.06, 12.3, 12.5, 12.5], "RPBE": [-0.27, 0.0, 13.0, 13.1, 13.1], "bonds_at_the_saddle": "Rh–Cl 3.15 Å", "log10_prefactor": 13.0}, {"step": "RhCl(PF3)2* → RhCl(PF3)* + PF3*", "values": "as above"}, {"step": "RhCl(PF3)2* + Si* → Rh(PF3)2* + SiCl*", "note": "Its top is the highest of several saddles.", "rev-vdW-DF2": [-0.12, 0.27, 9.9, 10.4, 10.7], "r²SCAN+rVV10": [0.02, 0.36, 8.9, 9.6, 10.0], "optB88-vdW": [-0.15, 0.28, 9.7, 10.2, 10.6], "RPBE": [-0.76, 0.21, 10.5, 10.9, 11.1], "bonds_at_the_saddle": "Rh–Cl 2.41 Å, Cl–Si 2.50 Å", "log10_prefactor": 12.7}, {"step": "RhCl(PF3)2* → RhCl(PF3)2(g)", "rev-vdW-DF2": [3.33, 3.33, -16.4, -10.4, -6.2], "r²SCAN+rVV10": [3.86, 3.86, -22.2, -15.1, -10.2], "optB88-vdW": [3.39, 3.39, -17.1, -11.0, -6.7], "RPBE": [1.48, 1.48, 3.2, 5.8, 7.6], "log10_prefactor": 18.8}], "PF3*": [{"step": "PF3* → PF2* + F*", "rev-vdW-DF2": [0.43, 1.0, 2.6, 4.4, 5.6], "r²SCAN+rVV10": [0.32, 1.05, 2.0, 3.9, 5.3], "optB88-vdW": [0.46, 1.03, 2.2, 4.1, 5.4], "RPBE": [0.61, 1.19, 0.5, 2.7, 4.2], "bonds_at_the_saddle": "P–F 2.23 Å", "log10_prefactor": 13.1}, {"step": "PF3* → PF3(g)", "values": "as above"}]}, "the_precursor_alone": {"about": "One dose and purge of the precursor on the clean face at 400 °C, in rev-vdW-DF2's simulation.", "gases_given_off_less_taken_up_per_nm2": {"PF3(g)": 16, "[RhCl(PF3)2]2(g)": -3.3, "RhCl(PF3)2(g)": -1.6, "Cl2(g)": 0.57}, "left_on_each_nm2": {"Cl*": 7.1}, "doubt": "For its gases to leave at 400 °C, the model's crowding has to weaken their binding: Cl2's by at least 2.1 eV. On a real face they may stay, or react in another way.", "one_of_its_routes": "[RhCl(PF3)2]2(g) → 2 Rh(s) + 4 PF3(g) + 2 Cl*", "steps": [{"step": "[RhCl(PF3)2]2(g) → 2 RhCl(PF3)2*", "values": "as above"}, {"step": "RhCl(PF3)2* → RhCl(PF3)* + PF3*", "times": "2", "values": "as above"}, {"step": "RhCl(PF3)* → RhCl* + PF3*", "times": "2", "values": "as above"}, {"step": "PF3* → PF3(g)", "times": "4", "values": "as above"}, {"step": "RhCl* → Rh* + Cl*", "times": "2", "values": "as above"}, {"step": "Rh* → Rh(s)", "times": "2", "values": "as above"}]}, "by_thermodynamics": {"about": "Each reactant's most favourable overall reaction by itself or with the film, whatever its rate, among the calculated solids and this network's gases, by rev-vdW-DF2's free energy at 300 °C.", "[RhCl(PF3)2]2": {"reaction": "[RhCl(PF3)2]2(g) → 2 Rh(s) + 4 PF3(g) + Cl2(g)", "electronic energy, and free energy at 200, 300 and 400 °C with each gas at 1 bar, in eV": {"rev-vdW-DF2": [3.83, 0.48, -0.14, -0.76], "r²SCAN+rVV10": [5.17, 1.83, 1.2, 0.59], "optB88-vdW": [3.93, 0.59, -0.03, -0.65], "RPBE": [3.63, 0.29, -0.34, -0.95]}, "agreement": "The functionals disagree on the sign at 300 °C, where they differ by up to 1.54 eV, or 360% of its mean size."}, "Si2H6": {"reaction": "4 Rh(s) + Si2H6(g) → 2 Rh2Si(s) + 3 H2(g)", "electronic energy, and free energy at 200, 300 and 400 °C with each gas at 1 bar, in eV": {"rev-vdW-DF2": [-4.72, -5.75, -5.93, -6.13], "r²SCAN+rVV10": [-5.0, -6.02, -6.21, -6.4], "optB88-vdW": [-4.33, -5.35, -5.54, -5.74], "RPBE": [-4.35, -5.38, -5.56, -5.76]}, "agreement": "The functionals agree on the sign at 300 °C, where they differ by up to 0.67 eV, or 12% of its mean size."}}, "decomposition_in_the_gas": {"method": "Single points in Gaussian bases in our DFT code, on PBE0-D3(BJ) structures, for the single steps that a search with the learned potential OrbMol-v2 found likeliest. Saddles have transition-state theory's rates, and bonds that break without one a ceiling, from rejoining at every collision. The rates are for 10 Pa of the vapour in 100 Pa of N2, and are forward ones alone, so less is lost where the products rejoin. Surfaces, chains and routes of several steps aren't counted, and can be far faster. Against 5 measured rates of silanes' and aluminium alkyls' eliminations at high pressure, the rates were off by a mean factor of 18.1 in ωB97M-V, 19.8 in PBE0-D3(BJ) and 86.0 in r²SCAN-D4. As free-energy barriers, in ωB97M-V, 8 differences between them of over 0.2 eV (0.68 on average) were 29% off, and 100% had the right sign. So ωB97M-V missed our pass mark (tenfold, with differences under 50% off and 85% right in sign). No transition metal's rate was checked, nor the slowing at low pressure. These rates aren't in the simulation.", "[RhCl(PF3)2]2": {"fastest_at_400_°C": "Rh2Cl2(PF3)4 → Rh2Cl2(PF3)3 + PF3", "log10 of a ceiling on the calculated channels' forward rate per second at 200, 300 and 400 °C": {"ωB97M-V": [-3.0, 1.0, 3.8], "PBE0-D3(BJ)": [-5.1, -0.7, 2.4], "r²SCAN-D4": [-7.0, -2.3, 1.1], "ωB97M(2)": [-5.8, -1.3, 1.9]}, "notes_on_the_results": {"doubts": ["The splitting of Rh2Cl2(PF3)4 isn't counted as decomposition. In ωB97M-V, under 0.1% of the formula units in 10 Pa are single RhCl(PF3)2 at 100 °C, and 0.626% at 400 °C. The total lacks their reactions with each other, and the oligomers' own channels, but for a neutral ligand's loss."]}}, "Si2H6": {"fastest_at_400_°C": "Si2H6 → SiH4 + SiH2", "doubts": ["Some of these results are doubtful; see the notes after them."], "log10 of the calculated channels' forward rate per second at 200, 300 and 400 °C": {"ωB97M-V": [-7.6, -3.8, -1.2], "PBE0-D3(BJ)": [-9.8, -5.4, -2.5], "r²SCAN-D4": [-9.9, -5.5, -2.6], "ωB97M(2)": [-8.0, -4.1, -1.5], "CCSD(T)": [-8.0, -4.1, -1.5]}, "notes_on_the_results": {"doubts": ["This molecule is one of the check's. At 327 °C and high pressure, ωB97M-V's rate for single molecules is 25 times too fast."]}}}}, "simulated_growth": {"about": "Simulated every 25 °C. Growth is the metal's atoms a nm² in the last cycle, and counts from 0.15. It's unlimited, as in chemical vapour deposition, if it's over 30 or if a dose of the precursor by itself still deposits over a quarter as much after 200 to 1,900 s of it, on the shared steps, which lack any traps or routes that this cycle's add. That deposit may then still be changing, by tenfold or more. What one reactant deposits otherwise is named at about that share, and etching is a net loss of the metal. Such rates assume an endless supply of gas. Self-limited growth needn't be saturated, since the cycle may clear the residues that stop a reactant by itself. A window is where growth is self-limited, the metal's share of the deposit is within 9 at.% of the film's, the precursor doesn't go on depositing with its residues, and no foreign solid is named. One is named only if it's favoured at the end of every dose (in unlimited growth, of the precursor's), among the elements and the incomplete set of compounds, nearly all binary, that were calculated. The face also has to hold over one atom a nm² of each of its foreign elements, even if only in whole ligands, so a solid may be favoured within a window too. Of several, the one that gains most for each of its atoms is named, though another may be more stable. All four functionals put every checked deposition from a halide, a carbonyl or RuO4 too far uphill, by about half of its enthalpy's mean size, so a lack of growth, or etching, may be false even where they agree.", "doubt": "RhCl3 (which is assumed to be as volatile as RhI3) leaves as fast as its vapour pressure in the model allows at 550 to 625 °C in r²SCAN+rVV10; 525 °C in optB88-vdW. That rate is an upper bound, and the pressure can be several powers of ten off, so any etching, onset or end of growth there is unsure. At 350 to 375 °C in rev-vdW-DF2; 325 to 375 °C in optB88-vdW; 125 to 300 °C in RPBE growth counts as unlimited only because it's over 30 atoms a nm². It may be saturated, since one layer of Si or B can reduce about 70.", "rev-vdW-DF2": {"outcomes": {"50 to 75 °C": "self-limited growth, with solid RhSi favoured", "100 °C": "self-limited growth, with solid Rh5Si3 favoured", "125 to 275 °C": "self-limited growth, with solid Rh2Si favoured", "300 to 325 °C": "self-limited growth, with solid Rh2P favoured", "350 to 650 °C": "unlimited growth, with solid Rh2P favoured"}, "°C": [100, 150, 200, 250, 300, 350, 400], "Rh in a cycle": [28, 28, 28, 28, 27, 32, 45], "Rh from the precursor alone": [0, 0, 0, 0.012, 0.007, 0.14, 1.1], "still_changing_in_the_last_cycle": "650 °C"}, "r²SCAN+rVV10": {"outcomes": {"50 to 150 °C": "self-limited growth, with solid RhSi favoured", "175 °C": "self-limited growth, with solid Rh5Si3 favoured", "200 to 325 °C": "self-limited growth, with solid Rh2Si favoured", "350 to 400 °C": "self-limited growth, with solid Rh2P favoured", "425 to 650 °C": "unlimited growth, with solid Rh2P favoured"}, "°C": [100, 150, 200, 250, 300, 350, 400], "Rh in a cycle": [24, 27, 28, 28, 27, 26, 29], "Rh from the precursor alone": [0, 0, 0, 0, 0.018, 0.0062, 0.12]}, "optB88-vdW": {"outcomes": {"50 to 75 °C": "self-limited growth, with solid RhSi favoured", "100 °C": "self-limited growth, with solid Rh5Si3 favoured", "125 to 250 °C": "self-limited growth, with solid Rh2Si favoured", "275 to 300 °C": "self-limited growth, with solid Rh2P favoured", "325 to 650 °C": "unlimited growth, with solid Rh2P favoured"}, "°C": [100, 150, 200, 250, 300, 350, 400], "Rh in a cycle": [28, 28, 30, 27, 29, 43, 48], "Rh from the precursor alone": [0, 0, 0, 0.018, 0.011, 0.2, 1.5], "still_changing_in_the_last_cycle": "650 °C"}, "RPBE": {"outcomes": {"50 to 100 °C": "self-limited growth, with solid Rh2Si favoured", "125 to 275 °C": "unlimited growth, with solid Rh2Si favoured", "300 to 575 °C": "unlimited growth", "600 to 650 °C": "unlimited growth, with solid Rh2P favoured"}, "°C": [100, 150, 200, 250, 300, 350, 400], "Rh in a cycle": [28, 31, 34, 37, 39, 41, 46], "Rh from the precursor alone": [0.0052, 0, 0, 0.047, 0.54, 2.9, 10]}, "rev-vdW-DF2, if every adsorbate crowds every other": {"50 to 650 °C": "no growth of Rh, with solid RhSi favoured"}, "rev-vdW-DF2, if a metal atom can join or leave the film with one halogen, as at a kink": {"50 to 100 °C": "self-limited growth, with solid Rh5Si3 favoured", "125 to 275 °C": "self-limited growth, with solid Rh2Si favoured", "300 to 325 °C": "self-limited growth, with solid Rh2P favoured", "350 to 650 °C": "unlimited growth, with solid Rh2P favoured"}}, "one_simulated_cycle": {"about": "Cycle 100 of rev-vdW-DF2's simulation at 200 °C, on each nm². Only the largest amounts are given.", "doses": [{"dose": "[RhCl(PF3)2]2", "gases_given_off_less_taken_up": {"PF3(g)": 57, "[RhCl(PF3)2]2(g)": -14, "SiCl2(g)": 8.1, "RhCl(PF3)2(g)": -0.25, "SiCl4(g)": 0.009}, "left_after_its_purge": {"SiCl*": 8.1, "Cl*": 3.6, "RhCl3*": 1.4, "P*": 0.12}}, {"dose": "Si2H6", "gases_given_off_less_taken_up": {"H2(g)": 15, "Si2H6(g)": -9.3, "SiH3Cl(g)": 7.6, "SiCl2(g)": 1.6, "SiH2Cl2(g)": 0.68, "SiH4(g)": 0.63}, "left_after_its_purge": {"Si*": 16, "Cl*": 3.6, "P*": 0.12}}]}, "simulated_window_up_to_400_°C": {"rev-vdW-DF2": "none", "r²SCAN+rVV10": "none", "optB88-vdW": "none", "RPBE": "none", "agreement": "No functional has one.", "rev-vdW-DF2, if every adsorbate crowds every other": "none", "rev-vdW-DF2, if a metal atom can join or leave the film with one halogen, as at a kink": "none", "self-limited growth, without the window's other conditions": {"rev-vdW-DF2": "50 to 325 °C", "r²SCAN+rVV10": "50 to 400 °C", "optB88-vdW": "50 to 300 °C", "RPBE": "50 to 100 °C"}}}